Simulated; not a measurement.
{"formula": "NbSe2Cl2", "space_group": "P-1", "property": "phonon spectrum", "method": {"name": "harmonic phonons by finite displacements in r²SCAN+rVV10", "program": "The DFT code for the forces and phonopy 4.13 for the interpolation, with our own scripts for the force constants and sums", "known_error": "In our tests of r²SCAN on insulators without moments, the highest optical frequency at Γ, without any longitudinal shift, was typically 1.3% from the measured one (91 crystals) and the entropy at 298 K 1.2% (62), with nine in ten within about 6 and 4%, but one soft polar mode was 30% too low."}, "notes": ["The force constants are from frozen waves at 8 distinct wavevectors, on a superlattice that is at least 12 Å across.", "The LO–TO splitting is from Born charges and ε∞ found by perturbation theory with r²SCAN.", "The optical frequencies at Γ are without the shift of the longitudinal modes.", "The sums over the modes are given whether or not the crystal survives to each temperature, and leave out anharmonicity and thermal expansion.", "An instability between the calculated wavevectors could be missed, as could a weak one to a uniform strain.", "The Debye temperature is that of a Debye spectrum with the same mean frequency, and can lie far from the usual one, which rests on the sound waves.", "The dispersion's lines are in the reciprocal axes of the conventional cell, and run from Γ up to the wave that doubles the primitive cell. A point with * is interpolated, which is least sure for the lowest branches, and can make a real mode imaginary. At ζ = 0 the longitudinal modes have their shift for that direction.", "Wavevectors q are in the reciprocal axes of the conventional cell.", "The remaining notes are on the crystal's structure and ground state.", "The gap in r²SCAN+rVV10 is typically 20 to 30% too narrow, by our tests."], "caution": "Some of these results are doubtful; see the notes after them.", "values": {"has_imaginary_modes": false, "highest_frequency_cm-1": 356, "optical_frequencies_at_gamma_cm-1": [72, 86, 97, 110, 134, 135, 144, 154, 162, 170, 178, 180, 199, 215, 216, 221, 231, 244, 249, 257, 266, 274, 279, 280, 295, 348, 353], "highest_longitudinal_frequency_at_gamma_cm-1": 355, "frequencies_at_zone_boundary_cm-1": {"q = (0, 0, 1/2)": [18, 26, 42, 68, 82, 98, 107, 135, 137, 143, 154, 164, 170, 175, 180, 199, 215, 216, 221, 231, 244, 249, 257, 266, 274, 280, 282, 296, 347, 356], "q = (1/2, 0, 0)": [47, 51, 59, 86, 95, 95, 100, 132, 135, 148, 160, 162, 166, 172, 181, 183, 215, 221, 229, 233, 243, 247, 258, 275, 276, 280, 284, 286, 347, 353], "q = (0, 1/2, 0)": [48, 66, 71, 75, 83, 106, 110, 134, 139, 141, 142, 162, 163, 166, 182, 191, 208, 210, 235, 236, 244, 245, 251, 268, 273, 280, 297, 301, 349, 350], "q = (1/2, 1/2, 0)": [48, 54, 56, 88, 94, 97, 101, 132, 136, 148, 158, 161, 168, 171, 179, 182, 215, 223, 229, 233, 241, 249, 258, 274, 276, 281, 284, 287, 347, 354], "q = (1/2, 0, 1/2)": [49, 52, 59, 89, 95, 96, 99, 131, 139, 146, 160, 162, 164, 170, 177, 185, 215, 222, 229, 232, 244, 246, 259, 269, 276, 281, 284, 286, 349, 351], "q = (1/2, 1/2, 1/2)": [50, 52, 57, 82, 96, 99, 101, 130, 133, 147, 157, 162, 169, 173, 181, 182, 216, 223, 229, 233, 242, 249, 259, 271, 274, 280, 283, 288, 349, 351], "q = (0, 1/2, 1/2)": [50, 58, 73, 78, 86, 108, 111, 134, 135, 139, 142, 160, 163, 168, 186, 189, 208, 210, 236, 236, 243, 245, 252, 268, 271, 279, 295, 301, 348, 352]}, "dispersion_cm-1": {"(ζ, 0, 0)": {"ζ = 0": [0, 0, 0, 72, 87, 97, 110, 134, 135, 146, 154, 162, 170, 178, 180, 200, 216, 221, 225, 231, 244, 249, 263, 266, 279, 280, 286, 295, 348, 353], "ζ = 1/4*": [24, 34, 64, 69, 86, 97, 106, 133, 138, 145, 151, 164, 167, 179, 180, 190, 215, 221, 228, 236, 244, 248, 260, 269, 277, 280, 285, 293, 349, 352], "ζ = 1/2": [47, 51, 59, 86, 95, 95, 100, 132, 135, 148, 160, 162, 166, 172, 181, 183, 215, 221, 229, 233, 243, 247, 258, 275, 276, 280, 284, 286, 347, 353]}, "(0, ζ, 0)": {"ζ = 0": [0, 0, 0, 72, 86, 97, 110, 134, 135, 144, 154, 162, 170, 178, 180, 202, 215, 216, 221, 231, 244, 249, 257, 266, 279, 280, 295, 299, 348, 353], "ζ = 1/4*": [26, 47, 69, 71, 77, 100, 107, 134, 137, 141, 152, 162, 165, 171, 183, 195, 210, 213, 231, 233, 244, 248, 254, 267, 275, 280, 296, 300, 349, 351], "ζ = 1/2": [48, 66, 71, 75, 83, 106, 110, 134, 139, 141, 142, 162, 163, 166, 182, 191, 208, 210, 235, 236, 244, 245, 251, 268, 273, 280, 297, 301, 349, 350]}, "(0, 0, ζ)": {"ζ = 0": [0, 0, 0, 72, 86, 97, 110, 134, 135, 144, 154, 162, 171, 180, 180, 199, 215, 216, 221, 231, 244, 249, 257, 266, 274, 279, 280, 297, 348, 354], "ζ = 1/4*": [12, 18, 30, 70, 84, 97, 108, 135, 136, 143, 154, 162, 171, 177, 180, 199, 215, 216, 221, 231, 244, 249, 257, 266, 274, 280, 281, 296, 347, 355], "ζ = 1/2": [18, 26, 42, 68, 82, 98, 107, 135, 137, 143, 154, 164, 170, 175, 180, 199, 215, 216, 221, 231, 244, 249, 257, 266, 274, 280, 282, 296, 347, 356]}}, "density_of_states": {"bin_width_cm-1": 20, "percent_of_modes": [0, 2, 4, 6, 7, 4, 7, 7, 11, 5, 5, 9, 9, 9, 8, 0, 0, 7]}, "mean_frequency_cm-1": 190, "mean_frequency_by_element_cm-1": {"Nb": 221, "Se": 167, "Cl": 197}, "debye_temperature_of_the_mean_frequency_K": 365, "widest_gap_cm-1": 46, "branch_groups": [{"branches": 7, "range_cm-1": [0, 111], "kinetic_energy_percent": {"Se": 68, "Nb": 20, "Cl": 13}}, {"branches": 21, "range_cm-1": [130, 301], "kinetic_energy_percent": {"Cl": 53, "Se": 26, "Nb": 21}}, {"branches": 2, "range_cm-1": [347, 356], "kinetic_energy_percent": {"Se": 85, "Nb": 13}}], "zero_point_energy_meV_per_atom": 35.4, "vibrational_free_energy_meV_per_atom": {"50 K": 35, "100 K": 31, "200 K": 14, "298 K": -14, "600 K": -141, "1000 K": -369}, "vibrational_entropy_J_per_K_mol_atoms": {"50 K": 3.4, "100 K": 10.3, "200 K": 22.7, "298 K": 31.5, "600 K": 48.2, "1000 K": 60.7}, "isochoric_heat_capacity_J_per_K_mol_atoms": {"50 K": 6.1, "100 K": 14.1, "200 K": 21.0, "298 K": 23.0, "600 K": 24.4, "1000 K": 24.8}, "isochoric_specific_heat_at_298_K_J_per_g_K": 0.357, "mean_on_site_force_constant_N_per_m": {"Nb": 310, "Se": 175, "Cl": 89}, "rms_displacement_along_one_axis_at_298_K_Å": {"Nb": 0.089, "Se": 0.112, "Cl": 0.11}, "rms_displacement_along_one_axis_at_0_K_Å": {"Nb": 0.035, "Se": 0.044, "Cl": 0.054}, "rms_displacement_by_axis_at_298_K_Å": {"Nb": {"a": 0.083, "b": 0.076, "c": 0.099}, "Se": {"a": 0.105, "b": 0.103, "c": 0.119}, "Cl": {"a": 0.103, "b": 0.104, "c": 0.122}}}, "structure": {"cell": {"a": 6.346, "b": 6.54, "c": 7.294, "alpha": 66.94, "beta": 68.6, "gamma": 60.99}, "sites": [["Nb", "2i", 0.128, 0.2427, -0.0001], ["Se", "2i", 0.0837, 0.6048, 0.6672], ["Se", "2i", 0.2684, 0.4539, 0.1455], ["Cl", "2i", 0.1594, 0.9871, 0.7836], ["Cl", "2i", 0.4229, 0.8534, 0.2175]], "relaxed_in": "r²SCAN+rVV10", "starting_structure": "a measured one from the Crystallography Open Database"}, "ground_state": {"method": "r²SCAN+rVV10", "program": "dft", "energy_above_hull_meV_per_atom": 0, "magnetic_order": "none"}, "notes_on_the_results": {"notes": ["The zone's boundary is listed only where a wave doubles the cell. The softest mode there has 49% of its kinetic energy on Se, 30% on Nb and 22% on Cl.", "The displacements are rough, since they rest on long waves that slide layers, chains or molecules past one another."]}, "run_times": {"this_property": ["r²SCAN+rVV10 single point, 145 runs: from 7 s (10 atoms, 144 k-points) to 34 s (20 atoms, 72 k-points) on 16 vCPUs (AMD EPYC), summing to 49 min.", "r²SCAN DFPT permittivity and Born charges with their ground state (10 atoms, 100 k-points, further k-points of its own for the field's response): 3.0 min on 4 vCPUs (Intel Xeon 6975P-C).", "phonopy, phonon spectrum and thermal properties from given force constants (10 atoms): 5 s on 4 vCPUs (AMD EPYC).", "phonopy, phonon density of states from given force constants (10 atoms): 3 s on 4 vCPUs (AMD EPYC).", "phonopy, phonon dispersion from given force constants (10 atoms): 3 s on 4 vCPUs (AMD EPYC).", "Together these used 13 vCPU-hours."]}}